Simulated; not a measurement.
{"material": "amorphous Hf₀.₆La₀.₄O₁.₁N₀.₄₇ on GaN", "family": "amorphous insulators on GaN and silicon carbide", "design": {"channel": "GaN", "host": "Hf", "guest": "La", "share": 0.4, "nitrogen": 0.3}, "what": "band alignment of amorphous Hf₀.₆La₀.₄O₁.₁N₀.₄₇ on GaN(0001)", "method": "The line-up is the mean of 10 stacks in r²SCAN, and the insulator's edges are the median of 6 vibrating cells in dielectric-dependent PBE0. All were quenched with the learned potential PET-MAD. The channel's edges are HSE06's, with spin–orbit coupling. The code is our DFT code, but for the channel's lattice and spin–orbit shift and the permittivity, which are VASP's. The interfaces are abrupt, with no interlayer. A stack has a gap if r²SCAN gives it over 0.3 eV at its one k-point. The others are averaged in, and the barriers are unsound if they are the majority. The optical permittivity is from r²SCAN in VASP.", "check_against_measurements": {"summary": "Barriers for holes were compared with 18 photoemission values from three groups, mostly of simple oxides on GaN. A change of insulator within one group's values was 0.63 eV off, against 1.03 eV for predicting no change, but among the metal oxides alone it was hardly better than predicting no change. Barriers for electrons failed the same check (1.6 eV off, no better than no change), and oxynitrides, the interface's own dipole and the other properties are unchecked.", "properties": {"barrier for holes": {"bar": "missed, with an error in a change of 0.63 eV, where 0.5 was allowed and predicting no change gives 1.03", "least_change_taken_as_resolved": "0.65 eV"}}, "failed": {"barrier for electrons": "an error in a change of 1.63 eV, against a bar of 0.50 and 1.60 for predicting no change"}}, "known_limit": "Against 12 measured cases on GaN and SiC, ten of this method's conduction edges were within about 0.8 eV, as often high as low. MgO's was about 3 eV too low, and that of an oxide of Al and Ti 1.5 eV too high. So a change in the barrier for electrons between insulators was no better than predicting none.", "caveats": ["By our own rule, a cell is partly crystallised if its cations' strongest Bragg peak is over half a perfect crystal's. Glassy ones have 0.15 to 0.4 of it, and some lie between.", "The hybrid's gaps of these glasses can miss those of real films by about 2 eV either way. Silica's is 9.9 eV against a measured 8.9 (Afanas'ev and Stesmans, 2000), and MgO's barriers on GaN are 2.3 eV for holes and 0.1 for electrons, against a measured 1.2 and 2.8 (Supardan and colleagues, 2019)."], "against_photoemission": "This very pair wasn't compared. In the check's HfO₂ on GaN, the barrier for holes is 0.31 eV above the median of 2 series of measurements (whose values span 1.3 eV). Nitrogen moves the valence edge, and this design may miss by another amount.", "percent_of_stacks_with_a_gap": 100.0, "channel_gap_ev": 3.154, "values": {"electron_barrier_ev": 1.301, "hole_barrier_ev": -0.404, "insulator_gap_ev": 4.051, "density_g_cm3": 7.926, "optical_permittivity": 4.847}, "standard_errors_of_sampling": {"electron_barrier_ev": 0.207, "hole_barrier_ev": 0.126, "insulator_gap_ev": 0.199, "density_g_cm3": 0.046, "optical_permittivity": 0.04}, "partly_crystallised_but_counted_with_the_rest": {"stacks": "1 of 10", "cells_of_the_glass": "0 of 6"}, "definitions": "The barrier for holes is the channel's valence edge less the insulator's, and that for electrons is the insulator's conduction edge less the channel's. By our own rule, the glass's valence edge passes over one filled level for every 20 anions, which in oxides usually puts it 0.2 to 0.7 eV under the highest, and with nitrogen can put it further. Its conduction edge passes over up to as many empty levels that are spread over fewer than ten atoms.", "run_times": ["r²SCAN and HSE06 on the channel's crystal in our DFT code (4 atoms): 11 s on 16 vCPUs (Intel Xeon).", "melt, quench and vibrations of the glass with PET-MAD, 6 runs (98 atoms): 682 to 764 s each on 4 vCPUs (Intel Xeon).", "r²SCAN relaxation of the glass in our DFT code, 6 runs (98 atoms): 229 to 526 s each on 16 vCPUs (Intel Xeon).", "levels of the glass in our DFT code, once with HSE06 and twice with dielectric-dependent PBE0, 6 runs (98 atoms): 646 to 1,041 s each on 16 vCPUs (Intel Xeon).", "melt and quench of the insulator on the channel with PET-MAD, 10 runs (278 atoms): 1,190 to 1,556 s each on 16 vCPUs (AMD EPYC).", "r²SCAN relaxation of the stack in our DFT code, 10 runs (368 atoms): 629 to 1,324 s each on 16 vCPUs (AMD EPYC, Intel Xeon)."]}